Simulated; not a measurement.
{"formula": "Tl3VF6", "space_group": "R-3m", "property": "electronic permittivity and Born charges", "method": {"name": "HSE06 perturbation theory, with the ions held, on the structure from r²SCAN+U (U = 1 eV on V), in its magnetic order", "program": "dft", "known_error": "In our tests of HSE06 on 15 magnetic insulators, beside four in which it gave no value or didn't finish, the electronic permittivity was typically 6% from the measured one, and no crystal's mean error was much over 10%, except in two compounds of Eu, whose values were 20 and 51% too high."}, "notes": ["The indices and the reflectance, at normal incidence, hold well below the gap and above the vibrations, and the polarisability is by Clausius and Mossotti's relation. A single permittivity is a mean over directions, and the single index and the reflectance follow from the mean electronic permittivity. The principal indices are listed lowest first, and the birefringence is their spread.", "Tensors have x along a and y in the plane of a and b, and a Born tensor is that of the atom at its site's listed position, with a row for each direction of the field. An element's sites are numbered in the structure's order.", "The structure's stability wasn't tested in HSE06.", "The values leave out spin–orbit coupling.", "The remaining notes are on the crystal's structure and ground state.", "In our tests on five chlorides and bromides, the gap in r²SCAN with a U was up to 1.5 eV too narrow. We have tested no fluoride, whose gap may be several eV too narrow.", "r²SCAN+U can choose the wrong magnetic order, or give one to a crystal that really has none.", "With a U, an order of the d orbitals can distort a crystal far more than it really does."], "caution": "The crystal's structure or ground state is in some doubt; see the notes after the results.", "structure": {"cell": {"a": 6.021, "c": 18.476}, "sites": [["Tl", "3a", 0, 0, 0], ["Tl", "6c", 0, 0, 0.2198], ["V", "3b", 0, 0, 0.5], ["F", "18h", 0.1562, 0.8438, 0.5578]], "relaxed_in": "r²SCAN+U (U = 1 eV on V)", "starting_structure": "a calculated one from the Materials Cloud three-dimensional crystals database, as copied in the data set Massive Atomic Diversity"}, "values": {"electronic_permittivity": 2.91, "refractive_index": 1.71, "principal_refractive_indices": [1.677, 1.722, 1.722], "birefringence": 0.045, "reflectance_below_the_gap": 0.068, "electronic_polarisability_Å3_per_formula_unit": 18.0, "electronic_permittivity_tensor": [[2.96, 0, 0], [0, 2.96, 0], [0, 0, 2.81]], "born_charges_e": [{"site": "Tl1", "mean": 1.77, "tensor": [[1.32, 0, 0], [0, 1.32, 0], [0, 0, 2.67]]}, {"site": "Tl2", "mean": 1.68, "tensor": [[1.86, 0, 0], [0, 1.86, 0], [0, 0, 1.31]]}, {"site": "V", "mean": 3.54, "tensor": [[3.99, 0, 0], [0, 3.99, 0], [0, 0, 2.65]]}, {"site": "F", "mean": -1.44, "tensor": [[-1.66, 0.27, -0.44], [0.27, -1.35, 0.25], [-0.38, 0.22, -1.33]]}]}, "ground_state": {"method": "r²SCAN+U", "program": "dft", "energy_above_hull_meV_per_atom": 3, "magnetic_order": "ferromagnetic", "kind_of_order_is_decided_in_this_method": false}, "notes_on_the_results": {"notes": ["The remaining notes are on the crystal's structure and ground state.", "The crystal's relaxation moved far from the starting structure.", "The crystal's relaxation began in space group Fm-3m with 10 atoms in the primitive cell, and didn't keep that symmetry.", "The magnetic order is undecided, since the lowest states are too close to rank with confidence."]}, "run_times": {"this_property": ["HSE06 single point (10 atoms, 25 k-points, spin-polarised): 31 s on 16 vCPUs (AMD EPYC).", "HSE06 DFPT permittivity and Born charges with their ground state (10 atoms, 25 k-points, further k-points of its own for the field's response, spin-polarised): 2.0 min on 16 vCPUs (AMD EPYC).", "Together these used 40 vCPU-minutes."]}}